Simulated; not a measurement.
{"fragment": "SiH2I2", "formula": "SiH2I2", "face": "Mo(321)", "about": "Part of a network of reactions for the thermal atomic layer deposition of Mo on itself. The slab was cut from the crystal at rev-vdW-DF2's lattice (a = 3.149 Å), and is 8.2 Å thick, with its lowest 45% of atoms held. It has narrow (110) terraces, between close-packed steps. In rev-vdW-DF2's tests of this slab with Cl, CO and an adatom, a finer k-mesh than the energies' moved an energy of adsorption by up to 0.02 eV (0.9%), a wider cell (where the site was the same) by 0.010 eV (0.5%), and more held layers by 0.007 eV (0.4%), where the percentages are of those energies' mean size.", "method": "Plane-wave PAW DFT. rev-vdW-DF2 made the structures and vibrations, from starts that learned potentials proposed, and r²SCAN+rVV10, optB88-vdW and RPBE are single points on those structures. optB88-vdW is close kin to rev-vdW-DF2, so their agreement shows little, and RPBE has no dispersion, so it binds large fragments too weakly. A star marks what is adsorbed. Each fragment is alone in its cell on a clean face, where a film that grows is crowded and rough. Energies are electronic, with no zero-point energy unless they say so. The slab is Mo66, with its lowest 30 atoms held, in a cell of 1.11 nm² by 27.5 Å, with a dipole correction. Its k-mesh is 2×2 shifted for structures and 3×3 for energies, which are extrapolated from a Gaussian smearing of 0.2 eV. Each energy had a search for lower electronic states. rev-vdW-DF2's also tested for a magnet, and the other methods have spin only where it found one. Free molecules and solids were relaxed in rev-vdW-DF2 too, in cells and meshes of their own, and each method has one cutoff for them and the slab. Atoms count as bonded within 1.22 times the sum of their covalent radii plus 0.1 Å, and hollows of different stacking aren't told apart. Wavenumbers are with the slab held still, so by the reduced mass the stretch of a bond to one of its atoms is too low, by up to about half where that atom is much the lighter.", "search": "The learned potential PET-MAD relaxed 112 starts, which were made by bringing the free molecule down onto the face, so a form that lies behind a barrier isn't among them. It then tried 64 changes to the lowest. Another learned potential relaxed 144 more starts. DFT relaxed 4 of the proposed structures.", "known_errors": ["Against 9 binding energies of H, O and small molecules on Ru, Rh and Ir, derived from measurements, the mean absolute error was 0.33 eV (29% of the mean size) in rev-vdW-DF2, 0.49 (43%) in r²SCAN+rVV10, 0.33 (29%) in optB88-vdW and 0.29 (25%) in RPBE. In rev-vdW-DF2, all of them were too strong. RPBE's error is mostly that of NH₃ and two alkanes, which it binds too weakly or not at all. In rev-vdW-DF2, 7 differences between them of over 0.2 eV (0.61 on average) were 25% off, and 100% had the right sign. So rev-vdW-DF2 missed our pass mark (0.2 eV and 25%, with differences under 50% off and 85% right in sign). Trends between faces are barely tested. No measured case had a halogen, a precursor or a large ligand, or was on Mo or a compound.", "A random 75 early fragments were searched again, about three times as hard and from another seed. In rev-vdW-DF2 that found a state over 0.1 eV lower (3% of a mean formation energy) in 6 of them, by at most 0.8 eV. The larger ones among them had had about 50 to 65 starts on PET-MAD, where later ones have 112."], "first_starts_that_became_something_else_on_PET-MAD": {"SiH* + H* + 2 I*": 40, "2 H* + 2 I* + Si*": 23, "SiI* + 2 H* + I*": 12, "SiH2* + 2 I*": 8, "others": 6}, "outcome": "No minimum was found in which it stays whole. In rev-vdW-DF2 the lowest of its starts relaxed to SiH* + H* + 2 I*.", "run_times": ["a search for a fragment's poses with the learned potential PET-MAD (71 atoms): 465 s on 16 vCPUs (Intel Xeon).", "relaxations with a learned potential, and not DFT (71 atoms): 36 s on one shared H100.", "rev-vdW-DF2 relaxation of a slab, 5 runs (66 to 71 atoms): 29 to 1,283 s each on 16 vCPUs (AMD EPYC, Intel Xeon).", "rev-vdW-DF2 single point on a slab, with a search for lower electronic states, 2 runs (66 atoms): 27 to 326 s each on 16 vCPUs (AMD EPYC).", "r²SCAN+rVV10 single point on a slab, with a search for lower electronic states (66 atoms): 185 s on 16 vCPUs (AMD EPYC).", "optB88-vdW single point on a slab, with a search for lower electronic states (66 atoms): 40 s on 16 vCPUs (AMD EPYC).", "RPBE single point on a slab, with a search for lower electronic states (66 atoms): 35 s on 16 vCPUs (AMD EPYC)."]}